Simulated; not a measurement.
{"material": "amorphous Zn₅₆Sn₃₄W₁₀ oxide", "family": "amorphous oxide semiconductors", "design": {"base": "Zn", "second": "Sn", "second_percent": 34, "third": "W", "third_percent": 10, "fourth": null, "fourth_percent": 0}, "nominal_atomic_percent": {"O": 60.63, "Sn": 13.39, "W": 3.94, "Zn": 22.05}, "method": "One cell of this glass, which learned potentials quenched from the melt and DFT then relaxed. One cell's values scatter about the glass's. Springs kept the hot anions from pairing. So fast a quench leaves more disorder than a real glass has, and the composition may really crystallise or unmix. VASP then calculated the cells in r²SCAN+rVV10 at one k-point, without spin. A cell counts as relaxed if no force is over 0.15 eV/Å. A learned potential proposes how the ions follow a strain or a field, and directions in which it slides are pinned. That can leave one cell's modulus a fifth too high. The moduli are Voigt's averages, an upper bound. Neighbours are counted within 1.32 times the cation's usual distance to its three nearest anions, and their means are over the cations. The mean bond length averages each kind of bond's median. The formation energy is from the elements' crystals and molecules, whose runs had their own cutoff and k-meshes, with no correction. The electrons' responses are plain r²SCAN's. ε∞ is from our DFT code, by perturbation theory on a 3×3×3 mesh, with the cells as VASP had relaxed them. The ions' part of κ is VASP's, with Born charges from a finite field at one k-point. The spectrum is VASP's, of independent electrons on a 3×3×3 mesh, with the empty bands raised by HSE06's shift. Tauc's line is fitted where α is 30,000 to 200,000 per cm, and no gap is given where it ends well below the cells' lowest transitions. The index is at 633 nm, from our DFT code's ε∞, with that spectrum's dispersion.", "check_against_measurements": {"summary": "Against measurements on dense films and bulk glasses of oxides and oxynitrides, this method's mean error, and its root-mean-square error in a change, were: density 1% low and 5% (45 cases); Young's modulus 18% low and 21% (29 cases); index 1% high and 3% (34 cases); dielectric constant κ 3% low and 37% (76 cases); Tauc gap 13% low and 23% (31 cases, and 1 with no value). Over amorphous materials of all sorts, they were 1% high and 2% for 50 bond lengths, and 1% high and 13% for 53 coordination numbers. No formation energy or thermal conductivity was compared. Those cases had ε∞ from VASP's finite field at one k-point, so the index and κ with our DFT code's ε∞ haven't been compared with measurements.", "properties": {"density": {"bar": "met", "least_change_taken_as_resolved": "12%"}, "Young's modulus": {"bar": "missed, with an error in a change of 21% (23% among films), against a bar of 11% and 64% for predicting no change", "least_change_taken_as_resolved": "26%"}, "refractive index": {"bar": "missed, with an error in a change of 4.1% among films, against a bar of 3.5% and 19% for predicting no change", "least_change_taken_as_resolved": "7%"}, "dielectric constant κ": {"bar": "missed, with an error in a change of 37% (45% among films), against a bar of 15% and 90% for predicting no change", "least_change_taken_as_resolved": "57%"}, "mean bond length": {"bar": "missed, with an error in a change of 2.7% among films, against a bar of 2% and 22% for predicting no change", "least_change_taken_as_resolved": "4%"}, "mean coordination number": {"bar": "missed, with an error in a change of 13% (15% among films), against a bar of 10% and 69% for predicting no change", "least_change_taken_as_resolved": "17%"}}}, "atoms_in_the_cell": {"O": 60, "Sn": 13, "W": 4, "Zn": 22}, "density_g_per_cm3": 6.238, "youngs_modulus_gpa": 94.831, "mean_coordination": 4.974, "mean_bond_length_angstrom": 2.014, "formation_energy_ev_per_atom": -1.749, "static_dielectric_constant": 19.773, "refractive_index": 2.081, "tauc_gap_ev": 2.906, "bulk_modulus_gpa": 81.762, "shear_modulus_gpa": 36.286, "electronic_dielectric_constant": 4.139, "hse06_gap_between_levels_at_gamma_ev": 2.91, "failures": [], "structure_from_the_learned_potential": {"cubic_cell_side_angstrom": 10.789, "positions_angstrom": {"O": [[7.362, 7.835, 4.093], [0.047, 1.271, 0.379], [3.634, 9.345, 7.468], [8.947, 5.682, 2.726], [1.98, 7.285, 6.575], [6.089, 6.632, 1.376], [6.769, 0.639, 1.882], [0.449, 3.963, 10.751], [9.886, 3.542, 6.17], [10.093, 0.547, 5.23], [8.774, 6.357, 7.886], [8.936, 3.693, 8.856], [6.297, 7.453, 6.761], [4.442, 10.735, 5.218], [0.586, 6.399, 2.038], [2.999, 3.173, 2.94], [1.184, 1.43, 3.029], [10.063, 9.619, 9.893], [8.187, 2.868, 3.424], [0.25, 7.97, 8.092], [2.051, 4.87, 4.733], [3.645, 0.172, 2.079], [9.931, 6.313, 5.453], [1.635, 2.198, 5.563], [3.379, 5.188, 0.832], [6.275, 5.975, 9.479], [4.608, 8.865, 10.762], [9.354, 10.75, 2.603], [3.963, 3.917, 9.241], [8.416, 1.225, 10.005], [1.074, 9.818, 1.756], [8.931, 8.786, 6.675], [4.332, 7.95, 4.758], [8.227, 8.725, 1.399], [3.816, 1.44, 7.459], [9.157, 6.389, 10.647], [5.045, 5.331, 3.694], [0.226, 2.107, 8.755], [7.246, 0.198, 4.497], [8.842, 1.216, 7.373], [2.404, 10.54, 10.191], [1.014, 0.065, 7.291], [5.373, 0.566, 9.868], [7.436, 8.789, 9.412], [5.508, 2.512, 4.191], [3.649, 6.672, 8.679], [4.414, 5.166, 6.424], [0.071, 3.862, 3.218], [6.332, 2.911, 6.701], [5.628, 9.282, 2.737], [6.564, 10.522, 7.168], [8.921, 3.463, 0.709], [7.542, 5.087, 5.409], [2.94, 2.268, 0.201], [1.121, 5.289, 8.366], [10.431, 8.69, 4.29], [2.017, 9.987, 4.677], [1.716, 7.496, 10.203], [6.017, 3.31, 1.626], [3.392, 7.964, 2.348]], "Sn": [[2.777, 0.035, 6.41], [1.914, 0.865, 1.194], [10.195, 4.972, 1.287], [7.648, 9.705, 3.008], [5.484, 7.258, 3.174], [5.736, 4.266, 5.332], [3.714, 9.626, 3.597], [0.267, 10.485, 3.639], [8.042, 7.029, 5.954], [8.342, 10.594, 6.102], [9.247, 7.984, 9.097], [4.073, 1.977, 9.354], [10.749, 1.77, 6.759]], "W": [[9.723, 2.413, 10.185], [1.867, 6.91, 8.45], [1.605, 3.292, 4.02], [6.693, 2.204, 2.829]], "Zn": [[2.259, 4.058, 10.333], [5.318, 6.182, 7.781], [6.179, 7.792, 10.481], [0.74, 10.578, 9.183], [4.081, 9.766, 9.205], [8.133, 3.07, 7.207], [4.392, 4.265, 2.191], [3.234, 6.353, 5.445], [5.559, 1.205, 6.293], [10.314, 6.971, 3.532], [10.274, 5.172, 7.202], [2.36, 6.531, 1.653], [5.21, 10.469, 0.975], [9.166, 4.402, 4.379], [4.758, 5.367, 10.355], [7.206, 10.725, 9.094], [5.278, 9.016, 6.414], [9.852, 9.915, 0.935], [8.029, 5.236, 9.458], [2.593, 8.839, 0.584], [0.171, 8.114, 6.076], [8.018, 6.84, 1.482]]}}, "structure_relaxed_by_dft": {"cubic_cell_side_angstrom": 10.758, "positions_angstrom": {"O": [[7.339, 7.813, 4.067], [0.026, 1.256, 0.409], [3.597, 9.345, 7.427], [8.907, 5.643, 2.743], [1.962, 7.261, 6.571], [6.031, 6.58, 1.371], [6.761, 0.619, 1.852], [0.441, 3.931, 10.725], [9.896, 3.521, 6.166], [10.035, 0.564, 5.18], [8.757, 6.343, 7.866], [8.967, 3.7, 8.827], [6.267, 7.411, 6.702], [4.412, 10.724, 5.168], [0.576, 6.373, 2.043], [3.021, 3.134, 2.949], [1.178, 1.425, 3.015], [10.02, 9.614, 9.85], [8.219, 2.817, 3.477], [0.254, 7.941, 8.103], [2.043, 4.82, 4.749], [3.638, 0.189, 2.059], [9.923, 6.283, 5.448], [1.651, 2.128, 5.55], [3.366, 5.149, 0.837], [6.276, 5.983, 9.464], [4.612, 8.874, 10.721], [9.307, 10.673, 2.588], [4.0, 3.964, 9.2], [8.38, 1.232, 9.952], [1.078, 9.797, 1.752], [8.906, 8.775, 6.626], [4.293, 7.928, 4.753], [8.115, 8.686, 1.311], [3.779, 1.473, 7.419], [9.14, 6.368, 10.631], [5.023, 5.308, 3.717], [0.252, 2.045, 8.74], [7.209, 0.258, 4.414], [8.797, 1.203, 7.337], [2.382, 10.508, 10.151], [0.974, 0.003, 7.227], [5.38, 0.6, 9.799], [7.409, 8.772, 9.315], [5.515, 2.484, 4.28], [3.664, 6.716, 8.667], [4.368, 5.141, 6.439], [0.086, 3.828, 3.182], [6.29, 2.935, 6.785], [5.588, 9.245, 2.728], [6.524, 10.497, 7.085], [8.879, 3.441, 0.726], [7.531, 5.061, 5.409], [2.941, 2.271, 0.157], [1.169, 5.248, 8.378], [10.39, 8.661, 4.281], [1.995, 9.944, 4.651], [1.715, 7.439, 10.228], [6.019, 3.253, 1.738], [3.375, 7.925, 2.34]], "Sn": [[2.751, 0.073, 6.362], [1.916, 0.879, 1.171], [10.168, 4.934, 1.313], [7.593, 9.652, 2.955], [5.426, 7.227, 3.167], [5.716, 4.263, 5.365], [3.685, 9.601, 3.571], [0.261, 10.444, 3.616], [8.033, 7.007, 5.936], [8.295, 10.569, 6.036], [9.224, 7.951, 9.104], [4.108, 2.032, 9.292], [10.711, 1.735, 6.743]], "W": [[9.695, 2.407, 10.165], [1.876, 6.897, 8.446], [1.611, 3.245, 4.01], [6.718, 2.124, 2.919]], "Zn": [[2.249, 4.064, 10.262], [5.309, 6.162, 7.777], [6.208, 7.82, 10.488], [0.728, 10.59, 9.142], [4.072, 9.768, 9.158], [8.116, 3.073, 7.191], [4.395, 4.251, 2.193], [3.202, 6.323, 5.426], [5.53, 1.241, 6.229], [10.305, 6.931, 3.548], [10.267, 5.149, 7.222], [2.323, 6.538, 1.548], [5.207, 10.491, 0.938], [9.172, 4.38, 4.389], [4.767, 5.397, 10.371], [7.191, 10.7, 9.013], [5.244, 8.984, 6.387], [9.804, 9.917, 0.905], [8.009, 5.218, 9.433], [2.598, 8.848, 0.575], [0.182, 8.137, 6.08], [7.973, 6.786, 1.509]]}}, "run_times": ["r²SCAN response to a field in our DFT code, 4 runs (99 to 102 atoms): 29 to 33 s each on one H100."]}